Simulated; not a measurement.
{"property": "XPS core-level shifts at a defect", "host": "zinc-blende GaAs", "formula": "GaAs", "space_group": "F-43m", "defect": "Cu on a site of Ga next to Sn on a site of Ga", "symbol": "Cu_Ga–Sn_Ga(-1)", "charge": -1, "series": ["Core-level shifts of Sn in zinc-blende GaAs", "Core-level shifts of Cu in zinc-blende GaAs", "Core-level shifts of the host's atoms around a guest on a site of Ga next to Sn on a site of Ga in zinc-blende GaAs"], "method": "Every value is calculated by DFT, and not measured, in the plane-wave PAW program VASP 6.6.1. The cell has 216 sites, on a lattice from r²SCAN in our DFT code, with one mean-value k-point, a cutoff of 410 eV, a finer grid for the density than usual and the PAW files As_GW, Cu, Ga_GW and Sn_d. The start is the lowest state of this charge in an earlier search of many sites, shapes and spins, in r²SCAN and HSE06. Its relaxation is in the meta-GGA r²SCAN, as a closed shell. That state's bonds, charges and core levels are used to choose at most three atoms, within 5.5 Å of the defect. On that structure, r²SCAN, the screened hybrid HSE06 and the GGA PBEsol give each one's binding energy as the difference of two total energies (ΔSCF), without and with a whole core hole. Its electron leaves the cell, the valence electrons relax, and the atoms and the other core electrons are held. The hole has no spin, and there is no spin–orbit coupling. Such an energy holds a constant of the PAW file, so only its shift is given, from a reference in the same supercell. Our own code aligns each cell with the perfect one by its far atoms' core levels, and takes out the potential of a charged defect's images, as Kumagai and Oba's point charges (Phys. Rev. B 89, 195205) in the crystal's calculated static permittivity. Bader charges are from critic2, with the smooth valence density summed in the whole density's basins, so they can differ from all-electron ones. The warm-ups start from neutral atoms' density, which in a charged cell draws a harmless warning from VASP's mixer (BRMIX).", "definitions": "A positive shift is to a higher binding energy. It's that between two peaks of one sample, with one Fermi level, in the limit of few defects. A defect that moves the Fermi level also moves all the peaks together, which isn't counted. A charged defect's own potential is counted, with no screening by free carriers or by a nearby defect of the other sign. The initial-state part is from the Kohn–Sham core level in the ground state, and the screening part is the rest, which is negative where the electrons screen the hole better than at the reference. The final state is the one that an SCF with a closed shell reached, and there are no satellites, widths or intensities. Few atoms lie beside a dilute defect, so a shift doesn't show that its peak could be seen. A small v is a vacancy.", "lab_check": "This method missed its lab check, whose mark was a mean miss of 25%. On 36 shifts of a host's atom with one or two known bonds changed, r²SCAN's mean miss was 0.63 eV, or 56% of the measured shifts' mean size (59% in HSE06 and 52% in PBEsol). Of the 34 that were measured at 0.3 eV or more, it gave 33 the right sign and 1 almost no shift, but it gave the smaller shift of Si–H in silicon the wrong sign. All are lines of O, C, Si, Ge or As, so no metal's line was checked, and none was measured at a lone defect in a bulk crystal. They are of the same bond at a surface, at an interface or in a film, where its strain, screening and charge differ. Our shift was too large in 13 of the 14 where our defect was charged (mostly O–H), and too small in 15 of the 22 where it was neutral. On 6 shifts between two forms of a guest, mostly in heavily doped or implanted samples, r²SCAN's mean miss was 2.55 eV (89%), with every sign right. Most of that miss is from two shifts in SiO₂ between forms of opposite charge, which it made about 2.5 times too large.", "known_error": "In our tests in r²SCAN, a cell about twice as large moved 35 shifts at 16 charged defects by a mean 0.02 eV (1.5% of their mean size) and at most 0.08, and 12 shifts at 6 neutral ones by a mean 0.04 eV (6%) and at most 0.15, at a deep defect in silicon. A cutoff of 600 eV with harder PAW files for the light elements moved 20 shifts by a mean 0.01 eV (0.7%). Like atoms' core levels in the perfect cells differ by up to 0.04 eV, and mostly by under 0.01, so a shift of under 0.1 eV means little. Searching 61 defects again, with three times the random moves, found a lower state at 7 of their 183 stable charges (4%).", "notes": ["With one k-point, atoms that should be alike beside a deep defect in silicon can differ in their places and shifts, and the most shifted of them is the one given. This host's narrow gap probably gives it the same error.", "This PAW file for As freezes the shallow 3d shell that holds the hole, which can put its shifts off, above all beside O or F. "], "lines": [{"line": "Sn 3d", "atom": "Sn1", "which": "the defect's own Sn", "neighbours_in_r²SCAN": "4 As at 2.58 to 2.61 Å", "Bader_charge_in_r²SCAN_e": 0.79, "against": "the line of Sn_Ga(+1) in the same crystal", "shift_eV": {"r²SCAN": -0.6, "HSE06": -0.59, "PBEsol": -0.56}, "agreement_between_methods": "The three methods agree on the sign. They span 0.04 eV, or 7% of their mean size.", "parts_in_r²SCAN_eV": {"initial_state": -0.58, "screening": -0.02}, "alignment_and_images_included_in_r²SCAN_eV": -0.35, "reference_sites_in_r²SCAN": [{"neighbours": "4 As at 2.60 Å", "Bader_charge_e": 0.81}]}, {"line": "Cu 2p", "atom": "Cu2", "which": "the defect's own Cu", "neighbours_in_r²SCAN": "4 As at 2.35 Å", "Bader_charge_in_r²SCAN_e": 0.18, "against": "the line of Cu_Ga(-2) in the same crystal", "shift_eV": {"r²SCAN": 0.32, "HSE06": 0.32, "PBEsol": 0.3}, "agreement_between_methods": "The three methods agree on the sign. They span 0.02 eV, or 6% of their mean size.", "parts_in_r²SCAN_eV": {"initial_state": 0.33, "screening": -0.01}, "alignment_and_images_included_in_r²SCAN_eV": 0.21, "reference_sites_in_r²SCAN": [{"neighbours": "4 As at 2.35 to 2.36 Å", "Bader_charge_e": 0.18}]}, {"line": "As 3d", "atom": "As3", "which": "the As whose bonds the defect changes most, or one of several such, which is on or near a site of its own, 2.3 Å from the nearest part of the defect", "neighbours_in_r²SCAN": "1 Cu at 2.35 Å, 2 Ga at 2.44 Å and 1 Sn at 2.58 Å", "Bader_charge_in_r²SCAN_e": -0.56, "against": "the line of As in the perfect crystal", "shift_eV": {"r²SCAN": -0.37, "HSE06": -0.38, "PBEsol": -0.33}, "agreement_between_methods": "The three methods agree on the sign. They span 0.05 eV, or 14% of their mean size.", "parts_in_r²SCAN_eV": {"initial_state": -0.34, "screening": -0.03}, "alignment_and_images_included_in_r²SCAN_eV": -0.15, "reference_sites_in_r²SCAN": [{"neighbours": "4 Ga at 2.45 Å", "Bader_charge_e": -0.67}]}], "structure_in_r²SCAN": {"shape": "One Sn lies on a 4-fold site of Ga, with 4 As at 2.58 to 2.61 Å. One Cu lies on a 4-fold site of Ga, with 4 As at 2.35 Å. Those two atoms are 3.99 Å apart.", "largest_force_eV_per_Å": 0.02, "triplet_above_the_closed_shell_at_this_structure_and_k_point_eV": 1.31, "nearest_and_most_shifted_atoms": {"columns": "atom, x, y and z (Å from the defect's middle), Bader charge (e), and initial-state shift (eV; As 3d, Cu 2p, Ga 2p and Sn 3d) from its own site in the perfect crystal, or for one of the defect's own atoms from its reference. The initial-state shifts of Ga are rough here, with the d shell frozen, which has moved them by up to 0.6 eV, or more than their size", "rows": ["Sn1 1.410 -1.409 -0.042 +0.79 -0.58", "Cu2 -1.410 1.409 0.042 +0.18 +0.33", "As3 -0.121 0.122 -1.439 -0.56 -0.34", "As4 -2.759 0.021 1.380 -0.59 -0.70", "As5 -2.751 2.751 -1.350 -0.58 -0.70", "As6 -0.021 2.758 1.380 -0.59 -0.69", "As7 -0.049 -2.922 1.511 -0.67 +0.05", "As8 2.956 -2.956 -1.474 -0.68 +0.09", "As9 2.923 0.050 1.512 -0.67 +0.05", "Ga10 -4.186 4.186 -0.031 +0.66 -0.40", "Ga11 1.444 1.367 -2.828 +0.65 -0.29", "Ga12 -1.367 -1.444 -2.828 +0.65 -0.29", "Ga13 -4.190 1.335 2.825 +0.66 -0.39", "Ga14 -1.334 4.191 2.825 +0.66 -0.39", "Ga15 -4.189 1.435 -2.784 +0.65 -0.38", "Ga16 -1.434 4.189 -2.784 +0.65 -0.38"]}, "references": {"Cu_Ga(-2)": "One Cu lies on a 4-fold site of Ga, with 4 As at 2.35 to 2.36 Å.", "Sn_Ga(+1)": "One Sn lies on a 4-fold site of Ga, with 4 As at 2.60 Å."}, "primitive_cell_Å": ["2.8340 -2.8341 0.0000", "-2.8340 0.0000 -2.8340", "2.8340 2.8341 0.0000"], "supercell_matrix": [[3, 6, 3], [3, 0, 3], [3, 0, -3]], "nearest_image_Å": 17}, "run_times": ["r²SCAN relaxation in VASP, with core levels and a triplet's single point, 3 runs (216 atoms): 1,182 to 2,757 s each on 16 vCPUs (AMD EPYC, Intel Xeon).", "r²SCAN relaxation of the perfect cell in VASP, with core levels (216 atoms): 655 s on 16 vCPUs (AMD EPYC).", "r²SCAN single point in VASP, and its Bader charges in critic2, 4 runs (216 atoms): 976 to 1,359 s each on 16 vCPUs (AMD EPYC).", "r²SCAN single points without a core hole and with each, in VASP, from a semilocal warm-up, 4 runs (216 atoms): 1,392 to 2,038 s each on 16 vCPUs (AMD EPYC).", "HSE06 single point without a core hole, in VASP, from a semilocal warm-up, 4 runs (216 atoms): 1,531 to 2,690 s each on 16 vCPUs (AMD EPYC, Intel Xeon).", "HSE06 single point with a core hole, in VASP, from a semilocal warm-up, 6 runs (216 atoms): 1,321 to 3,079 s each on 16 vCPUs (AMD EPYC, Intel Xeon).", "PBEsol single points without a core hole and with each, in VASP, from a semilocal warm-up, 4 runs (216 atoms): 412 to 1,765 s each on 16 vCPUs (AMD EPYC, Intel Xeon).", "PBEsol single point without a core hole, in VASP, from a semilocal warm-up (216 atoms): 140 s on 16 vCPUs (Intel Xeon)."]}